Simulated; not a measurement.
{"formula": "ZnFeCrO4", "space_group": "Imma", "property": "electronic permittivity and Born charges", "method": {"name": "HSE06 perturbation theory, with the ions held, on the structure from r²SCAN+U (U = 2.5 eV on Fe and 1 eV on Cr), in its magnetic order", "program": "dft", "known_error": "In our tests of HSE06 on 15 magnetic insulators, beside four in which it gave no value or didn't finish, the electronic permittivity was typically 6% from the measured one, and no crystal's mean error was much over 10%, except in two compounds of Eu, whose values were 20 and 51% too high."}, "notes": ["The indices and the reflectance, at normal incidence, hold well below the gap and above the vibrations, and the polarisability is by Clausius and Mossotti's relation. A single permittivity is a mean over directions, and the single index and the reflectance follow from the mean electronic permittivity. The principal indices are listed lowest first, and the birefringence is their spread.", "Tensors have x along a and y in the plane of a and b, and a Born tensor is that of the atom at its site's listed position, with a row for each direction of the field. An element's sites are numbered in the structure's order.", "The structure's stability wasn't tested in HSE06.", "The remaining notes are on the crystal's structure and ground state.", "In our tests on oxides, the gap in r²SCAN with a U missed measured ones by 0.5 eV on average, and was about as often too wide as too narrow.", "r²SCAN+U can choose the wrong magnetic order, or give one to a crystal that really has none."], "structure": {"cell": {"a": 5.93, "b": 5.943, "c": 8.372}, "sites": [["Zn", "4e", 0, 0.25, 0.6267], ["Fe", "4c", 0.25, 0.25, 0.25], ["Cr", "4a", 0, 0, 0], ["O", "8h", 0, 0.0192, 0.2377], ["O", "8i", 0.2256, 0.25, 0.0078]], "relaxed_in": "r²SCAN+U (U = 2.5 eV on Fe and 1 eV on Cr)", "starting_structure": "a calculated one from the Materials Project"}, "values": {"electronic_permittivity": 4.58, "refractive_index": 2.14, "principal_refractive_indices": [2.136, 2.141, 2.143], "birefringence": 0.007, "reflectance_below_the_gap": 0.132, "electronic_polarisability_Å3_per_formula_unit": 9.58, "electronic_permittivity_tensor": [[4.58, 0, 0], [0, 4.56, 0], [0, 0, 4.59]], "born_charges_e": [{"site": "Zn", "mean": 2.37, "tensor": [[2.39, 0, 0], [0, 2.36, 0], [0, 0, 2.37]]}, {"site": "Fe", "mean": 3.58, "tensor": [[4.21, 0, 0.97], [0, 2.9, 0], [0.96, 0, 3.62]]}, {"site": "Cr", "mean": 2.87, "tensor": [[2.34, 0, 0], [0, 3.51, 0.65], [0, 0.69, 2.76]]}, {"site": "O1", "mean": -2.24, "tensor": [[-2.22, 0, 0], [0, -2.17, -0.01], [0, 0.09, -2.32]]}, {"site": "O2", "mean": -2.17, "tensor": [[-2.25, 0, 0.08], [0, -2.21, 0], [-0.03, 0, -2.06]]}]}, "ground_state": {"method": "r²SCAN+U", "program": "dft", "energy_above_hull_meV_per_atom": 0, "magnetic_order": "ferrimagnetic"}, "run_times": {"this_property": ["HSE06 single point (14 atoms, 3×3×3 k-mesh, spin-polarised): 15 s on 16 vCPUs (AMD EPYC).", "HSE06 DFPT permittivity and Born charges with their ground state (14 atoms, 3×3×3 k-mesh, further k-points of its own for the field's response, spin-polarised): 2.7 min on 16 vCPUs (AMD EPYC).", "Together these used 47 vCPU-minutes."]}}